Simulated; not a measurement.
{"formula": "KAlH4P4O14", "space_group": "P-1", "property": "lattice thermal conductivity", "of": {"temperature_K": 600}, "method": {"name": "the phonons' Boltzmann equation with three-phonon, four-phonon and isotope scattering, and wave-like tunnelling between branches, on forces from r²SCAN+rVV10", "program": "The DFT code, phono3py 4.13 and FourPhonon 1.3, with our own scripts for the force constants", "known_error": "In our tests near 300 K, some in PBEsol, crystals that were too anharmonic for this method or had imaginary modes came out at 0.3 to 4 times the measured value."}, "notes": ["The crystal is taken as perfectly ordered, and any mixing of its elements on one kind of site, as in a solid solution, would usually lower the conductivity, and greatly if their masses differ widely.", "An element's sites are numbered in the order in which the structure lists them.", "Wavevectors q are in the reciprocal axes of the conventional cell.", "The remaining notes are on the crystal's structure and ground state.", "The gap in r²SCAN+rVV10 is typically 20 to 30% too narrow, by our tests."], "caution": "Some of these results are doubtful; see the notes after them.", "structure": {"cell": {"a": 4.849, "b": 7.377, "c": 7.648, "alpha": 82.54, "beta": 84.25, "gamma": 74.63}, "sites": [["K", "1a", 0, 0, 0], ["Al", "1c", 0, 0.5, 0], ["H", "2i", 0.1224, 0.7878, 0.4156], ["H", "2i", 0.3093, 0.9965, 0.616], ["P", "2i", 0.3156, 0.2368, 0.3175], ["P", "2i", 0.4214, 0.6085, 0.2294], ["O", "2i", 0.1667, 0.2779, 0.1478], ["O", "2i", 0.1638, 0.1614, 0.4794], ["O", "2i", 0.2483, 0.629, 0.0709], ["O", "2i", 0.2644, 0.4111, 0.8129], ["O", "2i", 0.3054, 0.7807, 0.3364], ["O", "2i", 0.3696, 0.4319, 0.3606], ["O", "2i", 0.3817, 0.8982, 0.7174]], "relaxed_in": "r²SCAN+rVV10", "starting_structure": "a calculated one from the Materials Project"}, "values": {"conductivity_W_per_m_K": null}, "ground_state": {"method": "r²SCAN+rVV10", "program": "dft", "energy_above_hull_meV_per_atom": 0, "magnetic_order": "none"}, "notes_on_the_results": {"notes": ["The conductivity isn't settled, since the calculation gives its phonons a mean width of 8.2% of their frequencies, which is too wide for the method, whose limit is 8%. That width may be the method's error, since the crystal has stiff bonds, with phonons up to 3009 cm⁻¹, and where such bonds swing, as in a molecular ion, this method can overstate four-phonon scattering. Without four-phonon scattering, whose calculated rates are unsure once they are so high, the mean width would be 3.4%. The fitted force constants give no imaginary phonon.", "Much of the heat would pass by tunnelling between modes, which this method overestimates in a crystal of weakly bound layers, chains or molecules. The solution itself came to 1.58 W/(m K), as a mean over directions. That and the figures below may be far off, and count as no values. In our tests, crystals that were too anharmonic mostly came out at 0.4 to 0.9 times their measured conductivities, but CuI at 4 times. The force constants were fitted to the forces in 142 randomly displaced supercells, with Born charges found by perturbation theory with r²SCAN.", "By direction, the solution came to 1.74 W/(m K) along a, 1.25 along b and 1.51 along c, and its principal values are 1.01, 1.69 and 2.05. The lowest lies 31° from b. The lowest isn't settled, since much of it is tunnelling between modes, which this method overestimates across weakly bound layers or chains.", "The heat capacity is 2.97 MJ/(m³ K). In displacements as large as classical thermal motion's, the cubic forces are 19% of the harmonic ones. The strongest bonds set that figure, which says little of a loosely held atom. Over all the modes, most of which carry little heat, the phonons' widths are on average 8.2% of their frequencies, and would be 3.4% without four-phonon scattering. Four-phonon collisions make 32% of the scattering of those that carry the heat.", "Half of the heat is carried by phonons below 60 cm⁻¹, and nine tenths below 471, in a spectrum that reaches 3009 and whose widest gap runs from 1342 to 2702. Half is carried by free paths of over 3.5 nm, in modes that hold 0.81% of the heat capacity. Half is carried by phonons that are faster than 2.9 km/s, and half by those that live longer than 1.3 ps. These medians follow whichever modes still carry the heat, so more scattering can raise them.", "By frequency, in steps of 100 cm⁻¹ from zero, the shares of the heat are 63, 14, 7, 3, 5 and 3%, with 5% above 600. By branch, counted from the lowest at each wavevector, the first 6 carry 25, 21, 13, 3, 2 and 1%, and the other 66 together 34%.", "These are the 8 modes with the largest shares of the heat on this mesh of 225 wavevectors, each with its number of equivalent wavevectors, its frequency, speed and lifetime, and their joint share: branch 1 at q = (1/9, 0, 0), ×2, 23 cm⁻¹, 3.7 km/s, 12 ps, 4.5%; branch 2 at q = (1/9, 0, 0), ×2, 31 cm⁻¹, 5.1 km/s, 5.5 ps, 3.8%; branch 3 at q = (0, 1/5, 0), ×2, 58 cm⁻¹, 6.3 km/s, 2.8 ps, 3.6%; branch 2 at q = (1/9, 1/5, 0), ×2, 39 cm⁻¹, 4.6 km/s, 4.5 ps, 2.9%; branch 1 at q = (0, 0, 1/5), ×2, 26 cm⁻¹, 3.0 km/s, 8.1 ps, 2.3%; branch 1 at q = (0, 1/5, 0), ×2, 26 cm⁻¹, 3.7 km/s, 4.3 ps, 1.9%; branch 2 at q = (0, 0, 1/5), ×2, 37 cm⁻¹, 5.3 km/s, 2.0 ps, 1.8%; branch 1 at q = (1/9, 1/5, 0), ×2, 35 cm⁻¹, 3.9 km/s, 3.7 ps, 1.7%. The modes nearest Γ also stand for the longer waves that the mesh misses, so their shares, and those of the lowest frequencies, depend on the mesh. The four-phonon rates are sampled at random, so the lifetime and share of a mode that is scattered mostly that way can be far off.", "It would be 38% higher without four-phonon scattering, the same with one isotope of each element, and the same by relaxation times, which treat every collision as resisting the flow. Tunnelling between modes gives 47% of it, or 0.75 W/(m K), which is left out of the shares of the heat above. Our own correction for the longest sound waves, which phono3py's mesh samples poorly, gives 9% of the conductivity. In grains of 100 nm, whose walls scatter every phonon, it is 1.51 W/(m K), or 96% as much. That includes 0.75 W/(m K) of tunnelling, which was calculated again with the walls' scattering added to the modes' widths. Of the heat in those grains, tunnelling aside, half is carried below 67 cm⁻¹ and nine tenths below 488, and the lowest three branches carry 55%. Tunnelling isn't calculated again for the mean values without four-phonon scattering and with one isotope of each element, but is held at 0.75 W/(m K).", "By the fitted force constants, the lowest optical mode at Γ is 75 cm⁻¹, with 86% of its kinetic energy on O (24% on O4 and 22% on O2) and 13% on P; and the lowest mode of the waves that double the cell, at q = (1/2, 1/2, 0), is 38 cm⁻¹, with 73% of its kinetic energy on O (22% on O4 and 18% on O1) and 18% on P (15% on P1). Under 40 cm⁻¹ the fit can be off by tens of cm⁻¹, and can hide a weak instability. A mode can be low because its atoms are heavy, so these shares needn't show which atom is held most loosely.", "At 600 K its phonons are strongly damped. Heat then also shifts their frequencies, which is left out, and can change the value by a third or more. The widths and the four-phonon share may be too high, and the conductivity too low, since the crystal has stiff bonds, with phonons up to 3009 cm⁻¹, and where such bonds swing, as in a molecular ion, this method can overstate four-phonon scattering. Hydrogen's zero-point motion is large, and its effect on the force constants is left out. In our test, r²SCAN gave LiH 1.5 times its measured conductivity, and NaH 3 times a pressed pellet's.", "A separate calculation of its harmonic spectrum, by frozen waves, found no imaginary mode at its own wavevectors."]}, "run_times": {"this_property": ["Drawing of randomly displaced supercells: 6 s on 4 vCPUs (AMD EPYC).", "r²SCAN+rVV10 single point, 146 runs: from 7 s (72 atoms, 2×2×2 k-mesh) to 22 s (120 atoms, 2×2×2 k-mesh) on 16 vCPUs (AMD EPYC), summing to 29 min.", "r²SCAN DFPT permittivity and Born charges with their ground state (24 atoms, 40 k-points, further k-points of its own for the field's response): 21 s on 16 vCPUs (AMD EPYC).", "phono3py and FourPhonon, phonon Boltzmann transport with three-phonon scattering and randomly sampled four-phonon processes, after a fit of force constants to given forces (24 atoms, 225 three-phonon q-points): 18 min on 16 vCPUs (AMD EPYC).", "Together these used 12 vCPU-hours."]}}